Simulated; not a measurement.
{"formula": "Ba5Ga2Sn5", "space_group": "C2/m", "property": "relaxed structure and formation energy", "method": {"name": "r²SCAN", "program": "dft", "known_error": "On alloys and other crystals with few anions or none in our tests, it missed measured formation enthalpies by 0.05 eV per atom and volumes by 1.5% on average. Its competing phases and elements may have used any of our builds. Put on one zero, their energies agreed within 0.13 meV per atom in nine of ten, but about one magnetic run in fifty ended in another state."}, "notes": ["A learned potential took the relaxation's first steps, and DFT finished it. No distortion of lower symmetry was looked for, except any that an order of spins or orbitals brings, so the crystal may be unstable against one.", "The values with spin–orbit coupling rest on a further run, with no atom moved. All the others leave it out.", "The hull is built from a list of measured and predicted phases of these elements, in the same method. Most of those were relaxed by a learned potential and then loosely by DFT, which in a few left the potential's cell as it was.", "The states at the Fermi level are averaged over about 0.1 eV.", "A label such as Ba1 counts that element's sites, in the structure's order.", "The formation energy is relative to bcc Ba, α-Ga and grey Sn.", "Our list of phases has no other structure of this formula, so none was compared.", "r²SCAN puts grey tin, the reference for Sn, about 0.1 eV per atom too far below white tin, the metal (against the real difference in Mehl et al., arXiv:2010.07168). So a metal's formation energy can be about 0.1 eV too high for each Sn atom, as our fit to measured intermetallics also finds, with a wide scatter. That changes its energy above the hull only where elemental Sn is a competing phase."], "values": {"formation_energy_eV_per_atom": -0.662, "energy_above_hull_meV_per_atom": 97, "cohesive_energy_eV_per_atom": 3.34, "band_gap_eV": 0.0, "states_at_fermi_level_per_eV_per_atom": 0.37, "unenhanced_sommerfeld_coefficient_mJ_per_K2_per_mol_of_atoms": 0.87, "density_g_per_cm3": 5.42, "volume_Å3_per_atom": 36.24, "magnetic_order": "none", "formation_energy_with_spin_orbit_eV_per_atom": -0.666, "band_gap_with_spin_orbit_eV": 0.0, "states_at_fermi_level_with_spin_orbit_per_eV_per_atom": 0.37, "dimensions_of_bonding": 3, "is_polar": false, "nearest_neighbours_Å": {"Ga–Sn": 2.67, "Sn–Sn": 3.31, "Ba–Ga": 3.56, "Ba–Sn": 3.6}, "neighbours": {"Ba1": "4 Ga at 3.56 Å and 6 Sn (4 at 3.66 and 2 at 3.68 Å)", "Ba2": "7 Sn at 3.60 to 3.78 Å, 3 Ga (2 at 3.60 and 1 at 3.80 Å) and 1 Ba at 3.80 Å", "Ba3": "7 Sn at 3.64 to 3.99 Å, 3 Ba (1 at 3.80 and 2 at 4.39 Å) and 1 Ga at 3.92 Å", "Ga": "3 Sn at 2.67 Å and 6 Ba at 3.56 to 3.92 Å", "Sn1": "2 Sn at 3.31 Å (180° apart) and 8 Ba (4 at 3.68 and 4 at 3.99 Å)", "Sn2": "2 Ga at 2.67 Å (111° apart), 1 Sn at 3.31 Å and 6 Ba at 3.60 to 3.73 Å", "Sn3": "1 Ga at 2.67 Å and 7 Ba (3 at 3.66, 2 at 3.76 and 2 at 3.78 Å)"}, "lowest_mixture_of_other_formulas": [{"formula": "BaSn", "space_group": "Cmcm", "share_of_atoms": 0.5, "formation_energy_eV_per_atom": -0.846, "structure_is_from": "the Materials Project"}, {"formula": "BaGaSn", "space_group": "P6_3/mmc", "share_of_atoms": 0.5, "formation_energy_eV_per_atom": -0.673, "structure_is_by_analogy": true}], "energy_above_that_mixture_meV_per_atom": 97}, "structure": {"cell": {"a": 18.223, "b": 4.394, "c": 13.203, "beta": 124.64}, "sites": [["Ba", "2a", 0, 0, 0], ["Ba", "4i", 0.3109, 0, 0.4129], ["Ba", "4i", 0.3836, 0, 0.1941], ["Ga", "4i", 0.3792, 0, 0.7437], ["Sn", "2c", 0, 0, 0.5], ["Sn", "4i", 0.0766, 0, 0.3251], ["Sn", "4i", 0.3056, 0, 0.8703]], "relaxed_in": "r²SCAN", "before_relaxation": {"source": "a calculated one from the Alexandria database", "space_group": "C2/m", "cell": {"a": 18.317, "b": 4.408, "c": 13.313, "beta": 124.85}, "sites": [["Ba", "2a", 0, 0, 0], ["Ba", "4i", 0.3091, 0, 0.412], ["Ba", "4i", 0.3827, 0, 0.1906], ["Ga", "4i", 0.3804, 0, 0.7451], ["Sn", "2c", 0, 0, 0.5], ["Sn", "4i", 0.0756, 0, 0.3263], ["Sn", "4i", 0.3044, 0, 0.8703]]}}, "notes_on_the_results": {"notes": ["No moments survive from a start with parallel spins."]}, "run_times": {"relaxation_and_ground_state": ["The learned potential PET-MAD, first guess at the structure, which DFT may not use (12 atoms): 14 s on 4 vCPUs (Intel Xeon).", "r²SCAN single point, 2 runs (12 atoms): 18 s (80 k-points, light settings) and 55 s (24 k-points, spin-polarised) on 4 vCPUs (Intel Xeon).", "r²SCAN single point (12 atoms, 80 k-points, spin-polarised, light settings): 6 s on 16 vCPUs (AMD EPYC).", "r²SCAN relaxation, 2 runs (12 atoms): 31 s (240 k-points, 4 steps) and 39 s (96 k-points, 8 steps) on 16 vCPUs (Intel Xeon).", "r²SCAN single point with band energies (12 atoms, 108 k-points, bands at 156 k-points): 32 s on 16 vCPUs (Intel Xeon).", "r²SCAN single point with density of states (12 atoms, 54 k-points, 432-point k-mesh for the density of states): 19 s on 16 vCPUs (Intel Xeon).", "r²SCAN+SOC single point with density of states (12 atoms, 54 k-points, 432-point k-mesh for the density of states): 84 s on 16 vCPUs (Intel Xeon).", "Together these used 62 vCPU-minutes."]}}